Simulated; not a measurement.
{"formula": "NdSF", "space_group": "P4/nmm", "property": "self-trapping of a carrier as a small polaron", "of": {"carrier": "electron"}, "method": {"name": "r²SCAN supercell at one k-point, searched from several distortions in PBEsol, with the carrier's self-interaction avoided by taking its energy from an orbital of the distorted, neutral cell and its forces from a run with a twentieth of it", "program": "VASP 6.6.1, with our DFT code for the permittivities", "known_error": "In 34 cases in oxides and halides, of which only three were free holes, it agreed with measurement on whether a carrier traps itself."}, "notes": ["A starting distortion around a single atom was calculated for Nd, and for no other element. The 4f shell of Nd is frozen, so the electron can't go into it here. If it does in the real crystal, it is trapped more deeply.", "The remaining notes are on the crystal's structure and ground state.", "Nd is calculated as trivalent, with its 4f electrons held in the core, so their moment and levels are left out. Its PAW file is pslibrary's, regenerated with an added f projector that was set by agreement with VASP.", "The gap in r²SCAN is typically 20 to 30% too narrow, by our tests."], "values": {"trapping_energy_eV": 0.0}, "structure": {"origin_choice": 2, "cell": {"a": 3.946, "c": 6.935}, "sites": [["Nd", "2c", 0.25, 0.25, 0.2281], ["S", "2c", 0.25, 0.25, 0.6487], ["F", "2a", 0.75, 0.25, 0]], "relaxed_in": "r²SCAN", "starting_structure": "a measured one from the Crystallography Open Database"}, "ground_state": {"method": "r²SCAN", "program": "our DFT code", "energy_above_hull_meV_per_atom": 0, "magnetic_order_without_4f_moments": "none"}, "notes_on_the_results": {"notes": ["The supercell has 48 atoms, and its images lie 10.5 Å apart. In that cell, at one mean-value k-point, away from Γ, VASP relaxed two starting distortions with PBEsol, in which none bound the electron, and then the likeliest of them with r²SCAN. In r²SCAN, at that k-point, the undistorted cell's lowest empty orbital is 90% on Nd and 6% on S, counting only what lies within spheres about the atoms, which would miss much of it if it is s-like.", "No self-trapped electron was found. From the likeliest starting structure it spread too far to count as localised in both functionals, even when the forces that it exerts on the atoms were artificially increased. So the trapping energy is given as 0. A large polaron, wider than the cell, isn't ruled out."]}, "run_times": {"this_property": ["Our DFT code, r²SCAN single point (6 atoms, 96 k-points): 5 s on 4 vCPUs (Intel Xeon).", "Our DFT code, r²SCAN DFPT Γ-point phonons, permittivity and Born charges with their ground state (6 atoms, 128 k-points, 128-point k-mesh for the field's response in a reduced basis, 1,008-point k-mesh for the sum of the electric susceptibility): 4.0 min on 4 vCPUs (Intel Xeon).", "pydefect, finite-size charge corrections: 2 s on 4 vCPUs (AMD EPYC)."]}}